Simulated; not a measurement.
{"formula": "ZnBr2", "space_group": "I4_1/acd", "property": "point defect", "of": {"defect": "interstitial Li"}, "method": {"name": "HSE06 supercell at one k-point, with the atoms held where r²SCAN+rVV10 left them after a search in PBEsol, and corrected for its size", "program": "VASP 6.6.1, with our DFT code for the band gap and the permittivities, and pydefect 0.10.1 for the correction"}, "notes": ["Charges from +1 to −1 were calculated, in a supercell of 48 atoms whose images lie 11.2 Å apart. There, at one mean-value k-point, away from Γ, VASP relaxed nine defect structures with PBEsol, and then, with r²SCAN+rVV10, the best at each charge that the defect held. A relaxation stops, often at its first step in the second functional, once it is predicted to gain under 4 meV more in the first or 8 meV in the second, and that gain is counted. One that runs out of steps may have up to 50 meV left. The size correction (after Kumagai and Oba) uses a static permittivity of 4.9 to 5.4 by axis.", "Only its likeliest places were calculated, so a lower one may have been missed. Only the nearest neighbours are listed, so longer bonds may be left out.", "The remaining notes are on the crystal's structure and ground state.", "The gap of a halide in r²SCAN+rVV10 is typically 25 to 35% too narrow, by our tests."], "caution": "Some of these results are doubtful; see the notes after them.", "values": {"host_band_gap_eV": 4.51, "stable_charges": [1, 0], "further_charges_may_be_stable": true, "transition_levels": [{"charges": "+1/0", "above_valence_band_eV": null, "below_conduction_band_eV": null}]}, "structure": {"origin_choice": 2, "cell": {"a": 11.204, "c": 21.837}, "sites": [["Zn", "32g", 0.1159, 0.1244, 0.3128], ["Br", "16d", 0, 0.25, 0.0042], ["Br", "16e", 0.2429, 0, 0.25], ["Br", "32g", 0.0082, -0.0015, 0.8755]], "relaxed_in": "r²SCAN+rVV10", "starting_structure": "a measured one from the Crystallography Open Database"}, "ground_state": {"method": "r²SCAN+rVV10", "program": "our DFT code", "energy_above_hull_meV_per_atom": 0, "magnetic_order": "none"}, "notes_on_the_results": {"notes": ["VASP then ran HSE06 on two of the defect's structures and on the perfect cell, with the atoms held. Those are the states that were stable in r²SCAN or might become so, and the hybrid hasn't tested any other charge. The valence-band top is the perfect cell's highest level, moved by r²SCAN's step from its k-point to the true top, and the gap of 4.5 eV is HSE06's by our DFT code.", "As the Fermi level rises through the gap, the defect's charge goes from +1 to 0. (+1/0) isn't settled: at a charge of 0, the study in r²SCAN, with self-interaction taken out, traps its electron, and the hybrid binds it less than that study does, and by under 0.6 eV if at all, on a structure from that study. It isn't known whether the defect can turn negative.", "Counting from the valence-band top, the study from r²SCAN+rVV10's energies, in the same gap, has (+1/0) at 3.98 eV. That study's energy at a charge of 0 isn't plain r²SCAN's, whose self-interaction tends to spread a carrier. The trapped electron's energy is taken from its orbital, as calculated in the same structure without that carrier. Not all of that study's levels are settled.", "At a charge of +1, it has 6 Br at 2.67 to 2.84 Å.", "With self-interaction taken out, the study in r²SCAN traps an electron 0.53 eV from the conduction-band bottom, at a charge of 0. Methods can differ by half an eV or more on such a carrier, even on one structure.", "These further numbers aren't settled. A state at a charge of 0 isn't counted, since a carrier is bound less than in r²SCAN with its self-interaction taken out. If it is counted, then by HSE06's own states, at +1 and 0, (+1/0) lies 0.03 eV below the conduction-band bottom.", "No starting structure put a second electron into the first one's distortion, so a state with two may lie lower than any here, which would deepen its level or add one.", "HSE06 often makes so wide a gap too narrow, by a few tenths of an eV or, in the widest, by over 2 eV, so levels may lie further from one edge or both than is given, and one just inside the true gap may be missed.", "Another form of this crystal is 1 meV per atom lower, so this one may be unstable to a distortion that this supercell can't hold."], "on_the_method": {"known_error": "This sort of defect wasn't checked systematically, but donors' levels deeper than 0.1 eV were 0.3 eV from measured ones on average, and anion vacancies' 0.5 eV."}}, "run_times": {"this_property": ["Our DFT code, r²SCAN single point (48 atoms, 2×2×2 k-mesh): 24 s on 4 vCPUs (AMD EPYC).", "Our DFT code, r²SCAN single point (48 atoms, 32 k-points): 14 s on 16 vCPUs (AMD EPYC).", "Our DFT code, r²SCAN single point with band energies, 3 runs (48 atoms): from 7 s (2×2×2 k-mesh, bands at 3 k-points) to 24 s (2×2×2 k-mesh, bands at 20 k-points) on 16 vCPUs (AMD EPYC), summing to 40 s.", "Our DFT code, HSE06 single point (48 atoms, 9 k-points): 2.9 min on 32 vCPUs (Intel Xeon).", "Our DFT code, r²SCAN DFPT Γ-point phonons, permittivity and Born charges with their ground state (48 atoms, 2×2×2 k-mesh, further k-points of its own for the field's response): 82 s on 16 vCPUs (AMD EPYC).", "pydefect, finite-size charge corrections, 15 runs: 1 to 3 s each on 4 vCPUs, summing to 30 s.", "Its runs, timed or not, include those on the perfect crystal, and the semilocal search for the defect's structures."]}}